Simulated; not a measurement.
{"formula": "Cs2Co2PtSe4", "space_group": "Fmmm", "property": "relaxed structure and formation energy", "method": {"name": "r²SCAN+rVV10", "program": "dft"}, "notes": ["A learned potential took the relaxation's first steps, and DFT finished it. No distortion of lower symmetry was looked for, except any that an order of spins or orbitals brings, so the crystal may be unstable against one.", "The values with spin–orbit coupling rest on a further run, with no atom moved and the spins started along c. All the others leave it out.", "The hull is built from a list of measured and predicted phases of these elements, in the same method. Most of those were relaxed by a learned potential and then loosely by DFT, which in a few left the potential's cell as it was.", "In our tests the cohesive energies of 22 transition metals missed by 0.4 eV per atom on average, and a compound carries its elements' errors in proportion.", "Our list of phases has no other structure of this formula, so none was compared.", "r²SCAN's large moments can open a gap in a chalcogenide or pnictide of Fe, Co or Ni that is really a metal, as FeSe is, though a real gap may also be over twice as wide.", "r²SCAN+rVV10 can choose the wrong magnetic order, or give one to a crystal that really has none."], "values": {"formation_energy_eV_per_atom": -0.712, "energy_above_hull_meV_per_atom": 58, "cohesive_energy_eV_per_atom": 3.88, "band_gap_eV": 0.7, "gap_is_direct": false, "least_direct_gap_eV": 0.73, "density_g_per_cm3": 6.16, "volume_Å3_per_atom": 26.81, "magnetic_order": "antiferromagnetic", "kind_of_order_is_decided_in_this_method": true, "net_moment_μB_per_formula_unit": 0.0, "formation_energy_with_spin_orbit_eV_per_atom": -0.703, "band_gap_with_spin_orbit_eV": 0.68, "dimensions_of_bonding": 3, "is_polar": false, "nearest_neighbours_Å": {"Co–Se": 2.37, "Pt–Se": 2.47, "Cs–Se": 3.59}, "neighbours": {"Cs": "8 Se (2 at 3.59, 4 at 3.70 and 2 at 3.81 Å)", "Co": "4 Se at 2.37 Å, 2 Co at 3.10 Å and 2 Pt at 3.12 Å [CoSe₄ square, angles 84 to 96°]", "Pt": "4 Se at 2.47 Å and 4 Co at 3.12 Å [PtSe₄ square, angles 80 to 100°]", "Se": "2 Co at 2.37 Å, 1 Pt at 2.47 Å and 4 Cs (1 at 3.59, 2 at 3.70 and 1 at 3.81 Å)"}, "shortest_distances_of_other_pairs_Å": {"Cs–Pt": 3.86, "Cs–Co": 3.87}, "lowest_mixture_of_other_formulas": [{"formula": "Cs2Co3Se4", "space_group": "Ibam", "share_of_atoms": 0.619, "formation_energy_eV_per_atom": -0.745, "structure_is_by_analogy": true}, {"formula": "CsPt2Se3", "space_group": "R-3m", "share_of_atoms": 0.254, "formation_energy_eV_per_atom": -0.755, "structure_is_from": "the Materials Project"}, {"formula": "Cs2PtSe2", "space_group": "Immm", "share_of_atoms": 0.106, "formation_energy_eV_per_atom": -1.088, "structure_is_by_analogy": true}, {"formula": "Co3Pt", "space_group": "P6_3/mmc", "share_of_atoms": 0.021, "formation_energy_eV_per_atom": -0.116, "structure_is_from": "the Materials Project"}], "energy_above_that_mixture_meV_per_atom": 58}, "structure": {"cell": {"a": 6.207, "b": 10.809, "c": 14.385}, "sites": [["Cs", "8i", 0, 0, 0.3403], ["Co", "8e", 0.25, 0.25, 0], ["Pt", "4a", 0, 0, 0], ["Se", "16m", 0, 0.1745, 0.1105]], "relaxed_in": "r²SCAN+rVV10", "before_relaxation": {"source": "a calculated one, made by putting other elements into a structure from the Materials Project or the Crystallography Open Database and relaxing it with the learned potential PET-OMat", "space_group": "Fmmm", "cell": {"a": 6.125, "b": 10.982, "c": 15.73}, "sites": [["Cs", "8i", 0, 0, 0.3484], ["Co", "8e", 0.25, 0.25, 0], ["Pt", "4a", 0, 0, 0], ["Se", "16m", 0, 0.1737, 0.101]]}}, "notes_on_the_results": {"notes": ["Through its 4 Se, Co shares edges with 2 Co and 2 Pt. Through its 4 Se, Pt shares edges with 4 Co. That count leaves out Cs.", "The formation energy is relative to bcc Cs, ferromagnetic fcc Co (lower in r²SCAN+rVV10 than its usual form), fcc Pt and trigonal Se.", "The band gap is indirect, from a point near k = (0.46, 0.55, 0) to a point near k = (0.4, 0.42, 1). The least direct gap lies at a point near k = (0.41, 0.42, 1). Here k is in the reciprocal axes of the conventional cell."], "on_the_method": {"known_error": "On compounds with a large volume per atom in our tests, it missed measured formation enthalpies by 0.06 eV per atom and volumes by 1.7% on average. Its competing phases and elements may have used any of our builds. Put on one zero, their energies agreed within 0.13 meV per atom in nine of ten, but about one magnetic run in fifty ended in another state."}}, "run_times": {"relaxation_and_ground_state": ["r²SCAN+rVV10 single point, 5 runs (9 atoms): from 12 s (96 k-points, light settings) to 42 s (96 k-points, spin-polarised, light settings) on 4 vCPUs (Intel Xeon), summing to 2.8 min.", "r²SCAN+rVV10 single point, 23 runs (spin-polarised): from 9 s (9 atoms, 192 k-points, light settings) to 2.3 min (18 atoms, 108 k-points, light settings) on 16 vCPUs, summing to 12 min.", "r²SCAN+rVV10 relaxation, 5 runs (9 atoms, spin-polarised): from 12 s (96 k-points, 2 steps) to 38 s (192 k-points, 7 steps) on 16 vCPUs (Intel Xeon), summing to 2.2 min.", "r²SCAN+rVV10 single point with band energies, 4 runs (9 atoms, spin-polarised): from 17 s (4×4×4 k-mesh, bands at 21 k-points) to 71 s (192 k-points, bands at 164 k-points) on 16 vCPUs (Intel Xeon), summing to 2.4 min.", "r²SCAN+rVV10+SOC single point with band energies (9 atoms, 4×4×4 k-mesh, bands at 21 k-points): 22 s on 16 vCPUs (Intel Xeon).", "Together these used 4.8 vCPU-hours."]}}